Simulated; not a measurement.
{"material": "amorphous SiO₂/largely crystalline HfO₂ with an oxide layer of 75% Al and 25% V", "family": "dipole layers between amorphous silica and largely crystalline hafnia", "design": {"dopant": "V", "codopant": "Al", "share": 75}, "added_cations_1e14_per_cm2": {"Al": 5.44, "V": 1.81}, "method": "Learned potentials made this structure. NEP89 quenched the two films, and PET-MAD relaxed them, and then, with every mass set to 25 u, melted the middle of the stack at 5000 K, held it at 3200 K for 4.5 ps, cooled it to 1400 K in 9 ps and then to 100 K, and relaxed it. r²SCAN at 500 eV (PAW, Γ point, dipole correction) then relaxed it for up to 12 steps, towards 0.12 eV/Å. Atoms tagged 0 stayed where the potentials put them, and those tagged 2 moved as one body. The undoped stacks' and crystalline oxides' values were calculated beforehand in the DFT code, with the same PAW files. A threshold shift is the vacuum step of a blank, which is the same stack with a layer of HfO₂, less this stack's.", "check_against_measurements": "This method missed its check: for six elements, differences between mean shifts were 0.32 V off, where 0.25 was allowed and predicting no change gives 0.44. That supports a large change's direction, and not its size. The other quantities are unchecked. Measured with Al alone, in other stacks: +40 mV for each 10¹⁴/cm² (Suarez-Segovia et al., IEEE Electron Device Letters), and +0.12 V for 0.56 nm of its oxide (Zheng et al., IEEE Transactions on Electron Devices, 2022). No measured shift was compared for V.", "limits": "There is no silicon channel, gate metal or fixed charge, and the layer was put at the interface by hand. The potentials have no explicit long-range electrostatics. PET-MAD's energies favour large dipoles more than r²SCAN's do, so it probably exaggerates differences between layers. The slab's free faces can set its gap. The melt's height is fixed by an assumed volume for each oxide, which the added thickness mostly repeats.", "note": "This is one small glass. Its step scatters from glass to glass by 0.6 to 1.2 V, depending on the layer, so only the mean of many is a prediction. A state's shares are as the DFT code divides it among the atoms, and another division would give other shares.", "zero_of_the_shifts": "The blank only adds HfO₂ to HfO₂, which should shift nothing, yet its vacuum step lies 0.26 ± 0.05 V from that of the stack with no layer, for an unknown cause. So the zero of these shifts is unsure by about that much, and those from the blank were mostly more negative than the measured ones.", "threshold_shift_of_all_cells_V": {"mean": 0.284, "standard_error": 0.077, "cells": 127, "mean_from_the_stack_with_no_layer": 0.555}, "r2SCAN": {"vacuum_step_hafnia_less_silica_eV": -2.107, "slab_gap_eV": 2.106, "highest_filled_state_shares": {"O": 0.94, "Si": 0.0, "Hf": 0.01, "Al": 0.04, "V": 0.0}, "lowest_empty_state_shares": {"O": 0.23, "Si": 0.0, "Hf": 0.03, "Al": 0.01, "V": 0.74}, "threshold_shift_V": 0.614, "largest_force_left_eV_per_angstrom": 0.063, "dopants": {"Al": {"effective_coordination_number": 4.08, "oxygen_bond_angstrom": 1.774, "share_of_its_oxygens_on_Si": 0.14, "share_of_its_oxygens_on_Hf": 0.71}, "V": {"effective_coordination_number": 4.27, "oxygen_bond_angstrom": 1.757, "share_of_its_oxygens_on_Si": 0.11, "share_of_its_oxygens_on_Hf": 0.67}}, "Si_O_Si_bridges": 46, "oxygens_on_one_Si": 4, "O_O_bonds": 0}, "HSE06_on_that_structure": {"vacuum_step_hafnia_less_silica_eV": -2.173, "slab_gap_eV": 3.391}, "structure_from_the_learned_potentials": {"cell_angstrom": [10.5, 10.5, 29.0], "elements": "O Si Si O O Si Si O O Si O O Si O O O O O Si O O O O O O O O O Si O O Si O O O Si Si O O O Si O O O Si O O Si O O Si Si Si O Si O O O O Si O O Si Si Si O Si Si O O O O Hf Hf O Hf Hf O O O Hf Hf O O O O O O O O O O Hf O O O Hf Hf Hf O O O O O O Hf O Hf O O O O O O O O O Hf Hf Hf O O O Hf O O O Hf O O Hf Hf Hf O O Hf O O Hf O O Hf O Hf O O O O Al O O O O Al O O Al Al Al V V O Al O O O", "tags": "1000101111101001001100001010101011101111000010000101110001101010001001101211121122121222121222211212211122211212112222212111111212112122221111221111111111111111111111", "positions_angstrom": [[0.043, 10.454, 10.225], [2.773, 7.508, 6.233], [5.548, 6.995, 7.037], [3.584, 1.217, 7.978], [2.636, 1.129, 10.357], [3.217, 6.475, 8.743], [0.053, 4.867, 10.68], [2.999, 2.679, 12.399], [4.631, 10.027, 10.14], [4.898, 9.796, 11.767], [8.278, 2.524, 9.325], [2.497, 7.604, 7.832], [2.615, 1.18, 11.987], [8.548, 8.969, 6.075], [0.393, 4.509, 6.812], [1.094, 8.674, 11.983], [6.854, 7.806, 7.549], [10.115, 5.268, 9.175], [4.009, 0.938, 9.516], [4.663, 8.3, 12.37], [9.142, 8.653, 8.645], [6.147, 5.694, 6.275], [2.276, 0.732, 5.846], [8.913, 0.657, 7.612], [1.426, 4.016, 10.795], [10.33, 0.14, 5.468], [1.137, 0.714, 12.497], [8.212, 4.478, 7.519], [0.212, 10.064, 11.811], [4.796, 1.503, 5.696], [9.282, 4.065, 11.287], [2.027, 4.667, 6.765], [2.771, 6.811, 10.32], [9.124, 10.106, 12.243], [5.128, 2.051, 9.921], [0.05, 9.358, 9.066], [5.339, 3.656, 9.755], [3.816, 0.237, 12.539], [6.432, 10.193, 12.157], [6.423, 6.838, 13.635], [6.69, 4.342, 6.976], [7.545, 0.778, 5.352], [4.416, 7.71, 6.081], [2.776, 3.269, 6.356], [7.798, 0.311, 11.552], [5.593, 3.934, 8.118], [2.401, 5.958, 5.797], [9.656, 5.201, 7.627], [9.346, 6.672, 7.016], [7.866, 1.918, 11.838], [8.824, 0.057, 6.08], [2.834, 4.111, 11.634], [1.337, 7.429, 10.917], [0.762, 8.032, 9.585], [1.202, 10.078, 6.173], [2.55, 5.073, 8.254], [4.798, 6.534, 8.397], [0.375, 6.243, 11.475], [4.055, 4.327, 10.51], [6.364, 1.635, 6.109], [6.668, 4.044, 10.629], [6.475, 1.238, 7.691], [8.033, 3.164, 10.806], [3.366, 1.736, 6.462], [7.773, 1.135, 8.674], [0.888, 9.844, 7.763], [5.032, 7.754, 13.873], [8.456, 7.984, 7.341], [6.737, 3.186, 5.864], [5.148, 4.189, 14.552], [7.64, 0.119, 9.929], [1.851, 8.677, 5.58], [4.631, 3.196, 19.589], [4.582, 2.302, 23.222], [10.449, 3.552, 15.51], [8.387, 3.083, 19.55], [0.896, 8.691, 19.455], [2.831, 1.154, 23.647], [9.174, 0.222, 15.974], [8.062, 4.617, 18.118], [2.829, 10.219, 22.119], [6.334, 10.218, 22.118], [9.601, 5.934, 16.485], [4.581, 3.555, 21.641], [9.389, 8.596, 17.823], [6.334, 8.845, 23.587], [9.832, 8.844, 23.599], [8.092, 8.807, 21.636], [4.6, 6.891, 18.321], [2.829, 6.406, 23.648], [0.44, 8.378, 15.464], [4.582, 0.83, 21.832], [9.829, 4.964, 22.124], [8.081, 6.083, 21.828], [6.332, 1.153, 23.646], [2.79, 9.956, 19.897], [8.306, 9.015, 19.459], [4.581, 7.552, 23.219], [2.681, 5.957, 18.335], [1.073, 8.806, 21.636], [8.084, 3.557, 21.639], [9.936, 10.011, 20.079], [2.614, 7.425, 19.741], [6.502, 2.175, 19.722], [1.08, 0.834, 21.83], [2.828, 4.966, 22.126], [4.58, 6.08, 21.833], [1.168, 3.182, 19.512], [6.094, 4.759, 19.97], [6.333, 3.594, 23.594], [1.162, 9.96, 17.766], [8.084, 0.833, 21.827], [6.154, 9.746, 19.805], [6.391, 0.08, 16.941], [1.08, 3.555, 21.643], [2.827, 8.846, 23.587], [6.331, 6.405, 23.646], [8.084, 2.3, 23.221], [6.331, 4.967, 22.123], [6.231, 5.704, 18.214], [4.582, 8.805, 21.636], [4.732, 1.648, 18.173], [1.188, 4.541, 17.999], [4.749, 2.743, 16.138], [8.043, 0.484, 18.537], [1.642, 2.212, 17.492], [10.042, 2.137, 19.768], [8.083, 7.552, 23.219], [9.814, 4.722, 19.949], [9.827, 3.592, 23.597], [8.718, 4.112, 16.07], [2.777, 0.701, 18.087], [1.078, 7.553, 23.22], [2.936, 4.691, 19.91], [9.828, 6.401, 23.648], [9.832, 10.214, 22.121], [9.831, 1.149, 23.648], [1.079, 6.081, 21.832], [4.289, 8.578, 19.5], [6.71, 5.658, 16.198], [2.844, 2.074, 19.752], [9.449, 6.238, 18.557], [2.831, 3.595, 23.598], [1.08, 2.3, 23.225], [2.808, 5.139, 12.857], [4.119, 6.68, 14.633], [4.663, 4.202, 17.728], [8.888, 2.471, 17.422], [1.444, 3.661, 16.387], [3.879, 0.941, 15.958], [1.971, 5.717, 15.881], [0.957, 7.072, 17.958], [9.836, 7.488, 20.05], [0.619, 6.823, 16.118], [5.249, 8.997, 14.859], [2.999, 3.566, 15.491], [10.348, 9.487, 16.615], [3.197, 5.183, 14.56], [6.208, 0.686, 18.709], [6.448, 5.346, 14.535], [8.002, 1.095, 16.804], [7.506, 7.125, 18.849], [4.897, 9.998, 16.176], [4.096, 9.497, 17.709], [6.887, 2.423, 16.004], [7.862, 4.506, 14.213]]}, "structure_after_r2SCAN": {"cell_angstrom": [10.5, 10.5, 29.0], "elements": "O Si Si O O Si Si O O Si O O Si O O O O O Si O O O O O O O O O Si O O Si O O O Si Si O O O Si O O O Si O O Si O O Si Si Si O Si O O O O Si O O Si Si Si O Si Si O O O O Hf Hf O Hf Hf O O O Hf Hf O O O O O O O O O O Hf O O O Hf Hf Hf O O O O O O Hf O Hf O O O O O O O O O Hf Hf Hf O O O Hf O O O Hf O O Hf Hf Hf O O Hf O O Hf O O Hf O Hf O O O O Al O O O O Al O O Al Al Al V V O Al O O O", "tags": "1000101111101001001100001010101011101111000010000101110001101010001001101211121122121222121222211212211122211212112222212111111212112122221111221111111111111111111111", "positions_angstrom": [[0.076, 10.46, 10.222], [2.773, 7.508, 6.233], [5.548, 6.995, 7.037], [3.584, 1.217, 7.978], [2.654, 1.18, 10.342], [3.217, 6.475, 8.743], [0.074, 4.876, 10.665], [3.011, 2.728, 12.385], [4.655, 10.065, 10.053], [4.94, 9.857, 11.659], [8.274, 2.527, 9.316], [2.497, 7.604, 7.832], [2.638, 1.221, 11.967], [8.548, 8.969, 6.075], [0.393, 4.509, 6.812], [1.14, 8.693, 11.952], [6.854, 7.806, 7.549], [10.115, 5.268, 9.175], [4.021, 0.982, 9.497], [4.777, 8.319, 12.156], [9.142, 8.653, 8.645], [6.147, 5.694, 6.275], [2.276, 0.732, 5.846], [8.913, 0.657, 7.612], [1.447, 4.027, 10.752], [10.33, 0.14, 5.468], [1.171, 0.736, 12.49], [8.212, 4.478, 7.519], [0.25, 10.076, 11.808], [4.796, 1.503, 5.696], [9.321, 4.051, 11.265], [2.027, 4.667, 6.765], [2.779, 6.823, 10.31], [9.156, 10.113, 12.238], [5.153, 2.068, 9.93], [0.05, 9.358, 9.066], [5.371, 3.668, 9.746], [3.839, 0.243, 12.467], [6.446, 10.273, 12.133], [6.876, 7.002, 13.127], [6.69, 4.342, 6.976], [7.545, 0.778, 5.352], [4.416, 7.71, 6.081], [2.776, 3.269, 6.356], [7.842, 0.333, 11.542], [5.593, 3.934, 8.118], [2.401, 5.958, 5.797], [9.656, 5.201, 7.627], [9.346, 6.672, 7.016], [7.917, 1.935, 11.835], [8.824, 0.057, 6.08], [2.858, 4.14, 11.564], [1.35, 7.432, 10.905], [0.747, 8.024, 9.572], [1.202, 10.078, 6.173], [2.55, 5.073, 8.254], [4.798, 6.534, 8.397], [0.39, 6.25, 11.473], [4.078, 4.344, 10.461], [6.364, 1.635, 6.109], [6.693, 4.056, 10.633], [6.475, 1.238, 7.691], [8.061, 3.176, 10.794], [3.366, 1.736, 6.462], [7.773, 1.135, 8.674], [0.888, 9.844, 7.763], [5.473, 7.802, 13.529], [8.456, 7.984, 7.341], [6.737, 3.186, 5.864], [5.628, 4.115, 13.985], [7.67, 0.121, 9.929], [1.851, 8.677, 5.58], [4.983, 3.466, 19.069], [4.944, 2.587, 22.697], [10.835, 3.791, 14.966], [8.749, 3.349, 19.045], [1.231, 8.904, 18.967], [3.192, 1.438, 23.122], [9.596, 0.524, 15.486], [8.408, 4.869, 17.605], [3.19, 10.504, 21.594], [6.696, 10.503, 21.592], [9.978, 6.17, 15.975], [4.943, 3.84, 21.116], [9.718, 8.864, 17.309], [6.695, 9.13, 23.062], [10.194, 9.129, 23.074], [8.454, 9.092, 21.111], [4.947, 7.125, 17.807], [3.191, 6.691, 23.123], [0.752, 8.637, 14.966], [4.943, 1.115, 21.307], [10.191, 5.249, 21.598], [8.443, 6.368, 21.303], [6.694, 1.438, 23.12], [3.177, 10.212, 19.407], [8.646, 9.282, 18.946], [4.943, 7.837, 22.694], [3.009, 6.214, 17.755], [1.435, 9.091, 21.111], [8.446, 3.842, 21.114], [10.29, 10.268, 19.554], [2.967, 7.695, 19.188], [6.856, 2.46, 19.194], [1.442, 1.118, 21.305], [3.19, 5.25, 21.601], [4.942, 6.365, 21.308], [1.516, 3.439, 19.017], [6.454, 5.046, 19.454], [6.695, 3.879, 23.069], [1.567, 10.099, 17.274], [8.445, 1.118, 21.302], [6.524, 10.026, 19.291], [6.801, 0.358, 16.447], [1.442, 3.84, 21.118], [3.189, 9.13, 23.062], [6.693, 6.69, 23.121], [8.445, 2.585, 22.696], [6.693, 5.251, 21.598], [6.571, 5.939, 17.666], [4.944, 9.09, 21.111], [5.07, 1.881, 17.682], [1.618, 4.686, 17.406], [5.176, 2.958, 15.622], [8.426, 0.805, 18.066], [1.86, 2.259, 17.051], [10.388, 2.412, 19.365], [8.445, 7.837, 22.694], [10.2, 4.994, 19.406], [10.189, 3.877, 23.072], [9.089, 4.36, 15.547], [3.151, 0.894, 17.654], [1.44, 7.838, 22.695], [3.277, 4.955, 19.377], [10.19, 6.686, 23.123], [10.193, 10.499, 21.596], [10.193, 1.434, 23.123], [1.441, 6.366, 21.307], [4.66, 8.798, 18.988], [7.08, 5.77, 15.655], [3.199, 2.338, 19.245], [9.735, 6.515, 18.044], [3.193, 3.88, 23.073], [1.442, 2.584, 22.7], [2.856, 5.268, 12.696], [4.798, 6.519, 14.239], [5.095, 4.422, 17.219], [9.395, 2.75, 16.957], [1.733, 3.61, 15.949], [4.328, 1.176, 15.398], [2.529, 6.323, 15.566], [1.217, 7.265, 17.528], [10.128, 7.755, 19.553], [0.964, 7.114, 15.666], [5.614, 8.985, 14.589], [3.336, 3.866, 15.214], [10.71, 9.744, 16.132], [3.436, 5.432, 14.3], [6.572, 0.962, 18.189], [6.77, 5.45, 13.991], [8.458, 1.4, 16.355], [7.814, 7.405, 18.303], [5.317, 10.229, 15.704], [4.493, 9.762, 17.233], [7.357, 2.7, 15.596], [8.244, 4.69, 13.695]]}, "run_times": ["melt and quench of 2 cells with the learned potential PET-MAD, 64 runs (166 atoms): 2,394 to 5,449 s each on 4 vCPUs (AMD EPYC, Intel Xeon).", "r²SCAN relaxation, 128 runs (166 atoms): 111 to 646 s each on 16 vCPUs (AMD EPYC, Intel Xeon).", "HSE06 single point, 4 runs (166 atoms): 408 to 1,117 s each on 16 vCPUs (AMD EPYC, Intel Xeon)."]}